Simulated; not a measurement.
{"material": "amorphous Ge₄₁Sn₁₃Se₂₇Te₁₉", "family": "selector and phase-change alloys", "design": {"base": "Ge", "second": "Te", "second_percent": 19, "third": "Sn", "third_percent": 13, "fourth": "Se", "fourth_percent": 27}, "nominal_atomic_percent": {"Ge": 41.0, "Se": 27.0, "Sn": 13.0, "Te": 19.0}, "method": "One cell of this glass, which learned potentials quenched from the melt and DFT then relaxed. One cell's values scatter about the glass's. The melts were cooled under a load, which was chosen to bring six trial glasses near their measured densities. So fast a quench leaves more disorder than a real glass has, and the composition may really crystallise or unmix. VASP then calculated the cells in r²SCAN+rVV10 at one k-point, without spin. A cell counts as relaxed if no force is over 0.15 eV/Å. A learned potential proposes how the ions follow a strain or a field, and directions in which it slides are pinned. That can leave one cell's modulus a fifth too high. The moduli are Voigt's averages, an upper bound. Neighbours are counted within 0.4 Å of the sum of their covalent radii but not across four-membered rings, and their means are over the atoms. The mean bond length averages each kind of bond's median. The formation energy is from the elements' crystals and molecules, whose runs had their own cutoff and k-meshes, with no correction. The electrons' responses are plain r²SCAN's. The spectrum is of independent electrons on a finer mesh, with the empty bands raised by HSE06's shift. Tauc's line is fitted where α is 100,000 to 400,000 per cm. The index is at 1550 nm, from that spectrum alone. The index leaves out the defects' absorption, below the Tauc gap or under 0.25 eV in r²SCAN. A nearly gapless cell's index can be a fifth from the others'.", "check_against_measurements": {"summary": "Against measurements on chalcogenide films and glasses, this method's mean error, and its root-mean-square error in a change, were: density 3% low and 4% (32 cases, and 1 with no value); Young's modulus 14% low and 20% (32 cases); index 7% high and 11% (18 cases); dielectric constant κ 4% high and 24% (8 cases, and 2 with no value); Tauc gap 22% low and 29% (27 cases). Over amorphous materials of all sorts, they were 1% high and 2% for 50 bond lengths, and 1% high and 13% for 53 coordination numbers. Between like materials the Tauc gap did no better than predicting no change. There were too few cases to judge dielectric constant κ. No formation energy or thermal conductivity was compared.", "properties": {"density": {"bar": "met", "least_change_taken_as_resolved": "10%"}, "Young's modulus": {"bar": "missed, with an error in a change of 20%, against a bar of 13% and 44% for predicting no change", "least_change_taken_as_resolved": "22%"}, "refractive index": {"bar": "missed, with an error in a change of 11%, against a bar of 3.5% and 22% for predicting no change", "least_change_taken_as_resolved": "13%"}, "mean bond length": {"bar": "missed, with an error in a change of 2.7% among films, against a bar of 2% and 22% for predicting no change", "least_change_taken_as_resolved": "4%"}, "mean coordination number": {"bar": "missed, with an error in a change of 13% (15% among films), against a bar of 10% and 69% for predicting no change", "least_change_taken_as_resolved": "17%"}}, "failed": {"Tauc gap, between like materials": "an error in a change of 29%, against a bar of 9% and 24% for predicting no change"}}, "atoms_in_the_cell": {"Ge": 41, "Se": 27, "Sn": 13, "Te": 19}, "density_g_per_cm3": 5.319, "youngs_modulus_gpa": 29.045, "mean_coordination": 3.14, "mean_bond_length_angstrom": 2.657, "formation_energy_ev_per_atom": -0.071, "bulk_modulus_gpa": 24.983, "shear_modulus_gpa": 11.118, "failures": [], "structure_from_the_learned_potential": {"cubic_cell_side_angstrom": 14.163, "positions_angstrom": {"Ge": [[10.48, 5.931, 11.54], [12.338, 11.661, 3.467], [10.187, 10.324, 10.475], [7.09, 3.295, 11.296], [4.079, 11.463, 2.801], [4.806, 5.738, 0.22], [0.193, 6.907, 5.329], [2.127, 12.254, 9.596], [1.132, 2.911, 6.058], [2.061, 5.33, 11.534], [5.869, 0.097, 12.964], [8.073, 6.822, 11.601], [6.771, 1.875, 4.486], [8.67, 2.804, 3.165], [3.676, 6.547, 7.08], [9.088, 10.246, 3.781], [10.022, 2.96, 6.426], [1.146, 8.98, 3.641], [7.203, 11.341, 12.198], [2.836, 3.423, 4.225], [2.098, 7.141, 13.47], [5.365, 7.788, 3.903], [11.709, 1.283, 5.58], [6.047, 10.799, 1.336], [9.786, 6.12, 1.613], [12.503, 1.691, 11.033], [7.105, 9.336, 8.148], [2.086, 13.849, 11.502], [10.793, 13.244, 2.212], [12.68, 3.296, 0.188], [3.098, 1.783, 10.576], [5.261, 3.85, 4.71], [4.919, 10.431, 7.988], [4.231, 9.062, 6.057], [8.536, 4.036, 0.976], [6.412, 3.855, 13.705], [13.92, 0.084, 12.379], [7.214, 9.099, 2.711], [6.571, 7.346, 13.562], [1.821, 2.715, 8.592], [9.539, 9.548, 6.097]], "Se": [[7.271, 12.688, 0.299], [13.568, 2.112, 8.862], [5.605, 9.626, 13.39], [1.067, 9.231, 12.555], [13.266, 6.503, 3.012], [5.565, 10.965, 4.787], [12.612, 12.19, 12.459], [13.453, 4.519, 6.154], [8.524, 11.189, 7.545], [2.536, 6.06, 4.969], [0.047, 11.191, 9.163], [9.512, 10.52, 12.88], [2.086, 5.112, 9.043], [11.06, 9.765, 2.519], [3.045, 0.913, 3.511], [6.761, 5.405, 10.193], [5.494, 4.917, 6.817], [8.458, 8.029, 0.864], [7.944, 9.023, 10.414], [3.192, 3.333, 12.391], [9.604, 4.473, 4.629], [13.483, 3.645, 12.093], [14.083, 0.999, 5.125], [5.589, 1.819, 0.706], [1.996, 9.937, 5.827], [3.977, 6.95, 11.801], [10.891, 1.411, 3.2]], "Sn": [[13.237, 11.669, 6.097], [10.181, 13.166, 13.472], [13.427, 3.785, 2.878], [5.68, 12.841, 6.992], [9.776, 2.646, 10.972], [11.579, 13.152, 9.87], [1.839, 12.542, 4.658], [1.076, 8.745, 9.855], [13.05, 4.89, 8.876], [5.552, 14.151, 2.963], [12.606, 9.27, 13.38], [2.551, 1.581, 0.771], [10.86, 7.128, 3.991]], "Te": [[5.576, 1.583, 9.838], [10.158, 4.472, 8.459], [0.391, 11.209, 2.118], [2.002, 4.343, 1.903], [8.906, 13.978, 10.664], [3.551, 12.866, 13.416], [2.843, 13.661, 7.494], [12.037, 9.109, 6.676], [3.715, 10.228, 10.273], [3.427, 8.752, 2.164], [10.193, 2.313, 13.964], [6.147, 5.428, 2.777], [11.664, 6.264, 13.953], [11.841, 8.173, 10.65], [13.717, 0.707, 0.744], [7.921, 1.468, 6.783], [8.683, 12.762, 3.739], [10.945, 13.266, 6.772], [7.995, 7.482, 6.549]]}}, "structure_relaxed_by_dft": {"cubic_cell_side_angstrom": 14.151, "positions_angstrom": {"Ge": [[10.494, 5.82, 11.689], [12.323, 11.929, 3.545], [10.295, 10.098, 10.183], [7.204, 3.413, 11.546], [3.904, 11.315, 2.283], [4.889, 5.569, 0.547], [0.069, 6.493, 5.835], [2.001, 12.494, 9.481], [1.071, 2.093, 5.928], [1.696, 5.623, 11.517], [5.99, 13.879, 12.717], [8.079, 6.846, 11.531], [6.735, 1.795, 4.446], [8.748, 2.821, 3.352], [3.75, 6.417, 7.31], [9.102, 10.265, 3.733], [9.771, 2.778, 6.692], [0.69, 9.139, 2.931], [7.347, 11.345, 12.324], [2.681, 3.537, 4.465], [1.977, 7.538, 13.783], [5.789, 7.72, 4.379], [11.815, 1.341, 5.957], [6.065, 10.536, 1.294], [9.832, 6.09, 1.755], [12.616, 1.697, 10.672], [6.705, 9.354, 8.052], [2.042, 14.045, 11.445], [10.646, 13.487, 2.363], [13.043, 3.62, 14.128], [2.978, 2.114, 10.739], [5.148, 3.712, 4.717], [4.474, 10.531, 7.713], [3.566, 9.001, 5.835], [8.765, 3.924, 1.097], [6.568, 3.714, 13.982], [13.929, 0.306, 12.286], [7.276, 8.949, 2.739], [6.645, 7.207, 13.589], [2.486, 2.82, 8.367], [9.368, 9.607, 6.092]], "Se": [[7.609, 12.232, 0.552], [14.091, 1.86, 8.646], [5.698, 9.474, 13.284], [1.06, 9.667, 12.83], [13.231, 6.668, 3.443], [4.983, 10.805, 4.555], [12.749, 12.337, 12.313], [13.44, 3.97, 5.752], [8.144, 11.199, 7.439], [2.449, 5.965, 5.206], [0.081, 11.176, 9.099], [9.78, 10.432, 12.637], [2.103, 5.208, 9.0], [11.194, 9.844, 2.656], [3.303, 0.843, 3.24], [6.648, 5.38, 10.257], [5.48, 4.68, 6.875], [8.536, 7.993, 0.859], [7.91, 8.985, 10.209], [2.953, 3.726, 12.506], [9.304, 4.504, 4.977], [13.311, 3.968, 11.497], [14.027, 0.576, 4.337], [6.533, 1.357, 0.519], [1.179, 9.566, 5.375], [3.638, 7.268, 11.902], [10.892, 1.546, 3.539]], "Sn": [[13.218, 11.599, 6.238], [10.323, 13.094, 13.347], [13.283, 3.966, 2.892], [5.526, 12.801, 6.479], [9.87, 2.599, 11.075], [11.703, 13.211, 9.679], [1.862, 12.825, 4.147], [1.681, 8.741, 10.363], [13.213, 4.512, 8.609], [5.749, 13.943, 2.844], [12.474, 9.329, 13.362], [2.854, 1.801, 0.677], [10.708, 7.057, 4.235]], "Te": [[5.568, 1.504, 10.555], [10.208, 4.491, 8.642], [0.188, 11.696, 1.846], [1.929, 4.384, 2.075], [9.036, 13.886, 10.661], [3.458, 13.034, 13.414], [2.795, 13.702, 7.278], [11.772, 9.116, 6.907], [3.891, 10.785, 10.257], [3.241, 8.624, 1.993], [10.601, 2.349, 14.094], [6.267, 5.431, 2.971], [11.685, 6.393, 14.083], [11.916, 7.91, 10.635], [14.113, 1.052, 0.614], [7.465, 1.41, 6.928], [8.697, 12.824, 4.043], [10.741, 13.153, 6.775], [7.783, 7.472, 6.488]]}}, "run_times": ["melt and quench on a learned NEP in LAMMPS, and an anneal on PET-MAD-S 1.6, 6 runs (100 atoms): 995 to 1,108 s each on 4 vCPUs (AMD EPYC).", "r²SCAN+rVV10 relaxation in VASP, 6 runs (100 atoms): 713 to 1,773 s each on 16 vCPUs (AMD EPYC).", "r²SCAN response to a field in VASP, 3 runs (100 atoms): 1,937 to 5,387 s each on 16 vCPUs (AMD EPYC, Intel Xeon).", "r²SCAN+rVV10 elastic constants in VASP, 6 runs (100 atoms): 838 to 1,175 s each on 16 vCPUs (AMD EPYC, Intel Xeon).", "HSE06 levels in VASP, 4 runs (100 atoms): 145 to 200 s each on 16 vCPUs (AMD EPYC, Intel Xeon).", "r²SCAN optical spectrum in VASP, 4 runs (100 atoms): 420 to 727 s each on 16 vCPUs (AMD EPYC).", "r²SCAN+rVV10 force constants in VASP, 2 runs (100 atoms): 492 to 801 s each on 16 vCPUs (AMD EPYC).", "r²SCAN response to a field in VASP, with no result: 107 s on 16 vCPUs (AMD EPYC)."]}